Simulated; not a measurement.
{"formula": "PdCu6Ag", "space_group": "P4/mmm", "property": "Bader charges", "method": {"name": "r²SCAN, with Bader's analysis of the density", "program": "our DFT code", "known_error": "In our tests on over 100 crystals, our DFT code's and VASP's mean charges of an element differed by 0.01 e in the median, and by about 0.3 e at most, in perchlorates, where our DFT code's match a calculation with all the electrons."}, "notes": ["A Bader charge is not an oxidation state: in a salt it's usually smaller, and in an alloy it also counts how the atoms share the space.", "Our own script averages the atoms' charges, and gives any maximum of the density on a bond between two like atoms of a non-metal or metalloid to those atoms.", "Electrons between the atoms, as in an electride, count as an atom's unless the density has a maximum there."], "values": {"mean_charges_e": {"Pd": -0.41, "Cu": 0.1, "Ag": -0.17}, "mean_basin_volumes_Å3": {"Pd": 15.7, "Cu": 11.7, "Ag": 15.5}}, "structure": {"cell": {"a": 3.705, "c": 7.371}, "sites": [["Pd", "1a", 0, 0, 0], ["Cu", "1c", 0.5, 0.5, 0], ["Cu", "1d", 0.5, 0.5, 0.5], ["Cu", "4i", 0, 0.5, 0.2454], ["Ag", "1b", 0, 0, 0.5]], "relaxed_in": "r²SCAN", "starting_structure": "a calculated one from the Alexandria database"}, "ground_state": {"method": "r²SCAN", "program": "our DFT code", "energy_above_hull_meV_per_atom": 42, "magnetic_order": "none"}, "run_times": {"this_property": ["Our DFT code, r²SCAN single point with Bader charges (8 atoms, 968 k-points): 28 s on 4 vCPUs (AMD EPYC)."]}}